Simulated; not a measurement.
{"formula": "BaLa2In2Se7", "space_group": "Pbam", "property": "relaxed structure and ground state", "method": {"name": "LAK", "program": "VASP 6.6.1", "in_general": "The crystal is relaxed with density functional theory in VASP, a plane-wave PAW code, using LAK, a meta-GGA functional, with spin. DFT starts from a learned potential's guess (PET-MAD or PET-OMat) where that lies near the starting structure, and from the starting structure too where the guess goes far. A few collinear magnetic orders are tried wherever a moment survives, and the relaxation keeps the starting symmetry unless such an order lowers it. All this is at 0 K, for perfectly ordered crystals, without zero-point energy, spin–orbit coupling, a Hubbard U or long-range dispersion forces. VASP gives the energies, forces and stresses, and our own optimiser moves the atoms and the cell, with the stress corrected for the finite cutoff."}, "structure": {"cell": {"a": 12.454, "b": 13.32, "c": 4.27}, "sites": [["Ba", "2a", 0, 0, 0], ["La", "4g", 0.1166, 0.3566, 0], ["In", "4h", 0.2134, 0.6215, 0.5], ["Se", "2d", 0, 0.5, 0.5], ["Se", "4g", 0.1413, 0.7146, 0], ["Se", "4h", 0.083, 0.1948, 0.5], ["Se", "4h", 0.2135, 0.9378, 0.5]], "relaxed_in": "LAK", "starting_structure": "a calculated one from the Open Quantum Materials Database", "before_relaxation": {"space_group": "Pbam", "cell": {"a": 12.231, "b": 13.044, "c": 4.237}, "sites": [["Ba", "2a", 0, 0, 0], ["La", "4g", 0.117, 0.3579, 0], ["In", "4h", 0.215, 0.6214, 0.5], ["Se", "2d", 0, 0.5, 0.5], ["Se", "4g", 0.1415, 0.7184, 0], ["Se", "4h", 0.0779, 0.1959, 0.5], ["Se", "4h", 0.2113, 0.9338, 0.5]]}}, "values": {"volume_Å3_per_atom": 29.51, "density_g_per_cm3": 5.62, "formation_energy_eV_per_atom": -1.662, "band_gap_eV": 1.56, "least_direct_gap_eV": 1.56, "magnetic_order": "none"}, "notes_on_the_results": {"notes": ["Relaxed BaLa₂In₂Se₇: space group Pbam, 24 atoms in the primitive cell, 29.51 Å³ per atom, 5.62 g/cm³", "Neighbours: Ba has 10 Se (8 at 3.51 and 2 at 4.19 Å). La has 8 Se at 3.06 to 3.56 Å. In has 5 Se (4 at 2.61 to 2.72 and 1 at 3.11 Å). Se1 has 2 In at 3.11 Å and 4 La at 3.21 Å. Se2 has 2 In at 2.63 Å (109° apart), 2 La at 3.35 and 3.56 Å and 1 Ba at 4.19 Å. Se3 and Se4 have 1 In at 2.61 to 2.72 Å, 2 La at 3.06 to 3.19 Å and 2 Ba at 3.51 Å.", "Formation energy: −1.662 eV per atom, from bcc Ba (space group Im-3m), double hcp La (space group P6_3/mmc, antiferromagnetic in LAK, unlike the real metal), tetragonal In (space group I4/mmm) and trigonal Se (space group P3_121).", "Magnetism: no moments survive from a start with parallel spins.", "Band gap (LAK): 1.56 eV, direct, at Γ."]}, "run_times": {"this_calculation": ["The learned potential PET-MAD, first guess at the structure, which DFT may not use (24 atoms): 11 s on 4 vCPUs (AMD EPYC).", "VASP, LAK single point (24 atoms, 8 k-points, spin-polarised, light settings): 45 min on 4 vCPUs (AMD EPYC).", "VASP, LAK single point (24 atoms, 32 k-points): 15 min on 16 vCPUs (AMD EPYC).", "The learned potential PET-OMat, finite-difference Hessian to precondition DFT's relaxation (24 atoms): 14 s on 4 vCPUs (AMD EPYC).", "VASP, LAK relaxation (24 atoms, 8 k-points, 5 steps): 20 min on 16 vCPUs (AMD EPYC).", "VASP, LAK single point with band energies (24 atoms, 12 k-points, bands at 49 k-points): 90 min on 16 vCPUs (AMD EPYC).", "Together these used 36 vCPU-hours."]}}